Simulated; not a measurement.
{"formula": "Ca2Co2Rh2IrB4", "space_group": "Fmmm", "property": "electric field gradients and quadrupole couplings", "method": {"name": "r²SCAN", "program": "dft", "known_error": "These runs use's own PAW data, which differ from the ground state's."}, "notes": ["The gradients are for atoms at rest. Vzz is the tensor's principal value of largest size. A coupling is the size of eQVzz/h, for the isotope's tabulated quadrupole moment Q (Stone, IAEA, INDC(NDS)-0833, 2021).", "Spin–orbit coupling is left out, which can move the gradients at and beside Ir. In our tests it moved some heavy elements' by next to nothing, and Bi's in Bi₂Se₃ by over half.", "The remaining notes are on the crystal's structure and ground state.", "r²SCAN puts the magnetic metals Cr, Fe and Co too low in energy beside many of their compounds, so one that has been made can seem unstable, most of all where that element is among its competing phases."], "caution": "Some of these results are doubtful; see the notes after them.", "values": {"sites": {"Ca": {"Vzz_1e21_V_per_m2": 3.23, "asymmetry": 0.66, "isotope": "43Ca", "quadrupole_coupling_size_MHz": 3.19, "highest_NQR_line_MHz": 0.651}, "Co": {"Vzz_1e21_V_per_m2": 2.35, "asymmetry": 0.42, "isotope": "59Co", "quadrupole_coupling_size_MHz": 23.9, "highest_NQR_line_MHz": 5.03}, "Rh": {"Vzz_1e21_V_per_m2": 12.2, "asymmetry": 0.53}, "Ir": {"Vzz_1e21_V_per_m2": 23.0, "asymmetry": 0.04, "Vzz_axis": "along a", "isotope": "191Ir", "quadrupole_coupling_size_MHz": 453, "highest_NQR_line_MHz": 227}, "B": {"Vzz_1e21_V_per_m2": 0.78, "asymmetry": 0.61, "isotope": "11B", "quadrupole_coupling_size_MHz": 0.762, "highest_NQR_line_MHz": 0.404}}}, "structure": {"cell": {"a": 5.343, "b": 9.719, "c": 10.931}, "sites": [["Ca", "8i", 0, 0, 0.3561], ["Co", "8e", 0.25, 0.25, 0], ["Rh", "8f", 0.25, 0.25, 0.25], ["Ir", "4a", 0, 0, 0], ["B", "16m", 0, 0.1685, 0.1227]], "relaxed_in": "r²SCAN", "starting_structure": "a calculated one from the Open Quantum Materials Database"}, "ground_state": {"method": "r²SCAN", "program": "dft", "energy_above_hull_meV_per_atom": 41, "magnetic_order": "none"}, "notes_on_the_results": {"notes": ["By Löwdin's projections in the DFT code, Ir's d orbitals hold 7.90 electrons, and dxy + dx²−y² − (dxz + dyz)/2 − dz² is −0.34, with z along the axis of Vzz. These counts move charge from anions to cations, so they compare only between sites with like neighbours, and to about 0.03 electron. A positive imbalance makes Vzz more positive, but uneven p orbitals, which aren't counted, often outweigh it.", "The gradient at Ir is less sure than the known error says.", "At Ca, Co, Rh and B, a coarser mesh of k-points may change the gradient by up to a quarter, or by 0.04 × 10²¹ V/m² where it is small."]}, "run_times": {"this_property": ["r²SCAN single point with electric field gradients (11 atoms, 1,372 k-points): 76 s on 4 vCPUs (Intel Xeon).", "r²SCAN single point with electric field gradients on a coarser k-mesh as a check (11 atoms, 9×9×9 k-mesh): 39 s on 4 vCPUs (Intel Xeon).", "r²SCAN single point (11 atoms, 9×9×9 k-mesh): 6 s on 16 vCPUs (AMD EPYC).", "Together these used 9.3 vCPU-minutes."]}}